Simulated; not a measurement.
{"formula": "NaLiSn2S4", "space_group": "Fmm2", "property": "Mössbauer parameters", "of": {"nucleus": "119Sn"}, "method": {"name": "r²SCAN", "program": "dft", "known_error": "In our tests its isomer shifts missed 27 measured ones by 0.12 mm/s on average, and its splittings were typically a quarter off, and too large for tin(II)."}, "notes": ["The parameters are for atoms at rest. Velocities are for the γ ray of 23.87 keV. The splitting has the sign of eQVzz, for the excited level's tabulated quadrupole moment Q of −132 mb (Stone, IAEA, INDC(NDS)-0833, 2021).", "The isomer shift is against CaSnO₃ or SnO₂, from the density at the nucleus by a straight line that is fitted to the measured shifts of 27 sites. How well it ranks similar crystals hasn't been tested.", "Spin–orbit coupling is left out, which can move the gradients at and beside Sn. In our tests it moved some heavy elements' by next to nothing, and Bi's in Bi₂Se₃ by over half."], "values": {"sites": {"Sn": {"isomer_shift_mm_per_s": 2.46, "quadrupole_splitting_mm_per_s": 0.27, "Vzz_1e21_V_per_m2": -3.22, "asymmetry": 0.42, "Vzz_axis": "at 82° to its shortest bond (to S)"}}}, "structure": {"cell": {"a": 7.88, "b": 10.04, "c": 9.023}, "sites": [["Na", "4a", 0, 0, 0], ["Li", "4a", 0, 0, 0.454], ["Sn", "8b", 0.25, 0.25, 0.2149], ["S", "8c", 0, 0.2334, 0.5361], ["S", "8d", 0.2401, 0, 0.2841]], "relaxed_in": "r²SCAN", "starting_structure": "a calculated one from the Alexandria database"}, "ground_state": {"method": "r²SCAN", "program": "dft", "energy_above_hull_meV_per_atom": 91, "magnetic_order": "none"}, "notes_on_the_results": {"notes": ["At Sn, a coarser mesh of k-points changes the quadrupole splitting by 0.02 mm/s.", "By Löwdin's projections, Sn's valence shell holds 1.50 s and 1.87 p electrons, of which the p orbital along the axis of Vzz holds 0.64 electrons, and the two across it 0.62 each on average. These counts move charge from anions to cations, so they compare only between sites with like neighbours, and to about 0.03 electron. In our tests an imbalance of under 0.2 electron followed the gradient poorly. In a few test crystals an s electron was worth about +3.6 mm/s of shift, and a p electron −0.4."]}, "run_times": {"this_property": ["r²SCAN single point with electric field gradients, 2 runs (8 atoms): 20 s (1,024 k-points) and 26 s (2,304 k-points) on 16 vCPUs (Intel Xeon).", "r²SCAN single point (8 atoms, 576 k-points): 60 s on 4 vCPUs (Intel Xeon).", "Together these used 16 vCPU-minutes."]}}